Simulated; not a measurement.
{"formula": "C13H15N3O8", "space_group": "P-1", "property": "band gap", "method": {"name": "HSE06, without phonons or spin–orbit coupling, but for the values that name the coupling", "program": "dft", "known_error": "In our tests on crystals of molecules or rare-gas atoms, HSE06's gap was 2 to 4.6 eV narrower than our G₀W₀'s and 3.8 narrower than one measured band gap, though 0.3 above one edge of absorption."}, "notes": ["Coordinates of k are in the reciprocal axes of the conventional cell."], "structure": {"cell": {"a": 7.826, "b": 9.435, "c": 9.548, "alpha": 89.99, "beta": 89.92, "gamma": 100.88}, "sites": [["C", "2i", 0.0013, 0.1522, 0.3803], ["C", "2i", 0.0133, 0.5316, 0.8139], ["C", "2i", 0.0205, 0.2238, 0.0362], ["C", "2i", 0.0432, -0.0134, 0.6751], ["C", "2i", 0.1444, 0.7518, 0.9266], ["C", "2i", 0.1619, 0.6281, 0.8523], ["C", "2i", 0.1514, 0.4457, 0.1502], ["C", "2i", 0.1672, 0.3233, 0.0735], ["C", "2i", 0.2439, 0.9917, 0.3268], ["C", "2i", 0.29, 0.1331, 0.3808], ["C", "2i", 0.2994, 0.8603, 0.9628], ["C", "2i", 0.3636, 0.8873, 0.2894], ["C", "2i", 0.4701, 0.2188, 0.4177], ["H", "2i", -0.0682, 0.5577, 0.3723], ["H", "2i", 0.032, 0.1274, 0.9783], ["H", "2i", 0.0795, 0.6714, 0.2702], ["H", "2i", 0.0964, 0.7832, 0.5973], ["H", "2i", 0.1387, 0.3645, 0.7648], ["H", "2i", 0.1769, 0.0357, 0.6991], ["H", "2i", 0.2144, 0.4105, 0.4534], ["H", "2i", 0.2656, 0.5226, 0.1821], ["H", "2i", 0.2891, 0.6077, 0.824], ["H", "2i", 0.2955, 0.3063, 0.0442], ["H", "2i", 0.3045, 0.5643, 0.4997], ["H", "2i", 0.4034, 0.3779, 0.654], ["H", "2i", 0.4507, 0.3026, 0.7836], ["H", "2i", 0.4326, 0.9501, 0.6597], ["H", "2i", 0.4509, 0.0992, 0.0317], ["O", "2i", 0.1898, 0.5035, 0.485], ["O", "2i", 0.2872, 0.9821, 0.0043], ["O", "2i", 0.2987, 0.7629, 0.2554], ["O", "2i", 0.3775, 0.3691, 0.7537], ["O", "2i", 0.3953, 0.8368, 0.6054], ["O", "2i", 0.4487, 0.8184, 0.9457], ["O", "2i", 0.4713, 0.0672, 0.7102], ["O", "2i", 0.4793, 0.3401, 0.4685], ["N", "2i", 0.0334, 0.407, 0.7308], ["N", "2i", 0.0769, 0.9348, 0.3008], ["N", "2i", 0.1654, 0.2093, 0.4073]], "relaxed_in": "r²SCAN+rVV10", "starting_structure": "a measured one from the Crystallography Open Database"}, "values": {"band_gap_eV": 4.24, "gap_type": "indirect, but nearly direct", "valence_top_at": "Γ", "conduction_bottom_at": "zone-boundary point k = (0, 0.5, 0.5)", "least_direct_gap_eV": 4.26, "least_direct_gap_at": "zone-boundary point k = (0, 0.5, 0.5)", "band_gap_with_spin_orbit_eV": 4.24}, "ground_state": {"method": "r²SCAN+rVV10", "program": "dft", "energy_above_hull_meV_per_atom": 184, "band_gap_eV": 3.21, "magnetic_order": "none"}, "notes_on_the_results": {"notes": ["Spin–orbit coupling doesn't change the gap in r²SCAN on this structure, and so is taken not to change HSE06's.", "The remaining notes are on the crystal's structure and ground state.", "Its volume ends 7% smaller than in the measured structure from which it began. The calculation leaves out thermal and zero-point expansion."]}, "run_times": {"this_property": ["HSE06 single point with band energies (78 atoms, 8 k-points, bands at 4 k-points): 45 s on 32 vCPUs (Intel Xeon).", "r²SCAN single point, 2 runs (78 atoms): 8 s (16 k-points) and 63 s (60 k-points) on 16 vCPUs.", "r²SCAN single point with band energies, 3 runs (78 atoms, 16 k-points): from 12 s (bands at 30 k-points) to 64 s (bands at 96 k-points) on 16 vCPUs, summing to 93 s.", "r²SCAN+SOC single point with band energies (78 atoms, 16 k-points, with a search for the band edges over many further k-points): 2.1 min on 16 vCPUs (Intel Xeon).", "Together these used 1.7 vCPU-hours.", "Of these, the runs added for a study of the band edges with spin–orbit coupling (methods run: r²SCAN, r²SCAN+SOC) used 78 vCPU-minutes.", "A calculation may also rest on runs that weren't added for it."]}}